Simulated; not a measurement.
{"formula": "CaLa2Rh", "space_group": "R-3m", "property": "Bader charges", "method": {"name": "r²SCAN, with Bader's analysis of the density", "program": "our DFT code", "known_error": "In our tests on over 100 crystals, our DFT code's and VASP's mean charges of an element differed by 0.01 e in the median, and by about 0.3 e at most, in perchlorates, where our DFT code's match a calculation with all the electrons."}, "notes": ["A Bader charge is not an oxidation state: in a salt it's usually smaller, and in an alloy it also counts how the atoms share the space.", "Our own script averages the atoms' charges, and gives any maximum of the density on a bond between two like atoms of a non-metal or metalloid to those atoms.", "Electrons between the atoms, as in an electride, count as an atom's unless the density has a maximum there."], "caution": "The crystal's structure or ground state is in some doubt; see the notes after the results.", "values": {"mean_charges_e": {"Ca": 0.05, "La": 0.86, "Rh": -1.77}, "mean_basin_volumes_Å3": {"Ca": 46.5, "La": 35.1, "Rh": 30.7}}, "structure": {"cell": {"a": 4.124, "c": 30.02}, "sites": [["Ca", "3a", 0, 0, 0], ["La", "6c", 0, 0, 0.2192], ["Rh", "3b", 0, 0, 0.5]], "relaxed_in": "r²SCAN", "starting_structure": "a calculated one from the Alexandria database"}, "ground_state": {"method": "r²SCAN", "program": "our DFT code", "energy_above_hull_meV_per_atom": 39, "magnetic_order": "ferromagnetic", "kind_of_order_is_decided_in_this_method": false}, "notes_on_the_results": {"notes": ["The remaining notes are on the crystal's structure and ground state.", "The magnetic order is undecided, since a rougher run with opposed spins, which are slight within the atomic spheres, ended near or below parallel spins and wasn't followed up. DFT often gives a metal weak moments that the real one lacks, so this one's may not be real."]}, "run_times": {"this_property": ["Our DFT code, r²SCAN single point with Bader charges (4 atoms, 2,000 k-points, spin-polarised): 37 s on 16 vCPUs (Intel Xeon)."]}}